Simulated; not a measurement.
{"formula": "LiNbF6", "space_group": "R-3", "property": "dielectric response", "method": {"name": "r²SCAN perturbation theory, at 0 K", "program": "dft", "known_error": "In our tests against measurements, in r²SCAN, electronic permittivities under 5, in transition metals' compounds, were typically 10% off (4 crystals), and static ones under 20 were 4% off (85, mostly measured at room temperature)."}, "notes": ["The indices and the reflectance, at normal incidence, hold well below the gap and above the vibrations, and the polarisability is by Clausius and Mossotti's relation. A single permittivity is a mean over directions, and the single index and the reflectance follow from the mean electronic permittivity. The principal indices are listed lowest first, and the birefringence is their spread.", "Tensors have x along a and y in the plane of a and b, and a Born tensor is that of the atom at its site's listed position, with a row for each direction of the field.", "The listed frequencies are harmonic, at Γ and transverse, with each degenerate set given once. Stability away from Γ wasn't calculated.", "The remaining notes are on the crystal's structure and ground state.", "The gap of a halide in r²SCAN is typically 25 to 35% too narrow, by our tests."], "structure": {"cell": {"a": 5.203, "c": 13.611}, "sites": [["Li", "3a", 0, 0, 0], ["Nb", "3b", 0, 0, 0.5], ["F", "18f", 0.0091, 0.4027, 0.2475]], "relaxed_in": "r²SCAN", "starting_structure": "a calculated one from the Materials Project"}, "values": {"static_permittivity": 6.49, "electronic_permittivity": 2.2, "ionic_permittivity": 4.29, "refractive_index": 1.48, "principal_refractive_indices": [1.483, 1.485, 1.485], "birefringence": 0.002, "reflectance_below_the_gap": 0.038, "electronic_polarisability_Å3_per_formula_unit": 7.27, "static_permittivity_tensor": [[6.41, 0, 0], [0, 6.41, 0], [0, 0, 6.67]], "electronic_permittivity_tensor": [[2.2, 0, 0], [0, 2.2, 0], [0, 0, 2.2]], "born_charges_e": [{"site": "Li", "mean": 1.33, "tensor": [[1.3, -0.2, 0], [0.2, 1.3, 0], [0, 0, 1.4]]}, {"site": "Nb", "mean": 5.09, "tensor": [[5.13, 0.13, 0], [-0.13, 5.13, 0], [0, 0, 5.02]]}, {"site": "F", "mean": -1.07, "tensor": [[-1.05, -0.47, 0.49], [-0.49, -1.1, 0.5], [0.48, 0.5, -1.07]]}], "infrared_active_frequencies_cm-1": [143, 162, 216, 218, 319, 324, 597, 604], "permittivity_that_each_adds": [0.05, 0.01, 0.82, 1.47, 0.82, 0.45, 0.47, 0.22], "other_optical_frequencies_cm-1": [79, 122, 282, 283, 554, 686], "highest_polar_longitudinal_frequency_cm-1": 716}, "ground_state": {"method": "r²SCAN", "program": "dft", "energy_above_hull_meV_per_atom": 0, "magnetic_order": "none"}, "notes_on_the_results": {"notes": ["Of the 4.29 that the ions add to the mean permittivity, 1.47 comes from the vibration at 218 cm⁻¹ (kinetic energy 63% F, 27% Nb and 10% Li), 0.82 from that at 216 cm⁻¹ (66% F and 25% Nb) and 0.82 from that at 319 cm⁻¹ (84% Li and 13% F). The polar vibrations' mean frequency, weighted by what each adds and taken over inverse squares, is 260 cm⁻¹.", "The lowest optical vibration's kinetic energy is 100% F, and the highest one's 100% F.", "The structure's symmetry forbids piezoelectricity."]}, "run_times": {"this_property": ["r²SCAN DFPT Γ-point phonons, permittivity and Born charges with their ground state (8 atoms, 98 k-points, further k-points of its own for the field's response): 11 s on 16 vCPUs (AMD EPYC)."]}}